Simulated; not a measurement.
{"formula": "Rb5Li6B11O22", "space_group": "C2", "property": "relaxed structure and ground state", "method": {"name": "PBE", "program": "VASP 6.6.1", "in_general": "The crystal is relaxed with density functional theory in VASP, a plane-wave PAW code, using PBE, a GGA functional, with spin. DFT starts from a learned potential's guess (PET-MAD or PET-OMat) where that lies near the starting structure, and from the starting structure too where the guess goes far. A few collinear magnetic orders are tried wherever a moment survives, and the relaxation keeps the starting symmetry unless such an order lowers it. All this is at 0 K, for perfectly ordered crystals, without zero-point energy, spin–orbit coupling, a Hubbard U or long-range dispersion forces. VASP gives the energies, forces and stresses, and our own optimiser moves the atoms and the cell, with the stress corrected for the finite cutoff."}, "structure": {"cell": {"a": 11.833, "b": 7.184, "c": 14.026, "beta": 107.87}, "sites": [["Rb", "2a", 0, 0, 0], ["Rb", "4c", 0.1808, 0.1467, 0.7857], ["Rb", "4c", 0.1972, 0.3377, 0.412], ["Li", "4c", 0.0837, 0.52, 0.5927], ["Li", "4c", 0.2074, 0.3138, 0.0468], ["Li", "4c", 0.2282, 0.6739, 0.7661], ["B", "2b", 0, 0.1406, 0.5], ["B", "4c", 0.0061, 0.8467, 0.4104], ["B", "4c", 0.0141, 0.7113, 0.7633], ["B", "4c", 0.0479, 0.4185, 0.1637], ["B", "4c", 0.1469, 0.5601, 0.9245], ["B", "4c", 0.1542, 0.9057, 0.3188], ["O", "2b", 0, 0.329, 0.5], ["O", "2b", 0, 0.7412, 0.5], ["O", "4c", 0.0442, 0.038, 0.5892], ["O", "4c", 0.0521, 0.5311, 0.2454], ["O", "4c", 0.0635, 0.4143, 0.9146], ["O", "4c", 0.0624, 0.7401, 0.6794], ["O", "4c", 0.0664, 0.8615, 0.2284], ["O", "4c", 0.1208, 0.7062, 0.8555], ["O", "4c", 0.1306, 0.8678, 0.4087], ["O", "4c", 0.1396, 0.3155, 0.1579], ["O", "4c", 0.2414, 0.4815, 0.6804], ["O", "4c", 0.2499, 0.0569, 0.0017]], "relaxed_in": "PBE", "starting_structure": "a measured one from the Crystallography Open Database", "before_relaxation": {"space_group": "C2", "cell": {"a": 11.625, "b": 7.101, "c": 13.744, "beta": 106.87}, "sites": [["Rb", "2a", 0, 0, 0], ["Rb", "4c", 0.1758, 0.1466, 0.7871], ["Rb", "4c", 0.2034, 0.3501, 0.4114], ["Li", "4c", 0.0799, 0.5226, 0.5963], ["Li", "4c", 0.2077, 0.3151, 0.0458], ["Li", "4c", 0.2266, 0.6755, 0.7673], ["B", "2b", 0, 0.1541, 0.5], ["B", "4c", 0.0058, 0.8561, 0.4099], ["B", "4c", 0.0134, 0.7168, 0.7655], ["B", "4c", 0.048, 0.4195, 0.1646], ["B", "4c", 0.1471, 0.5635, 0.9269], ["B", "4c", 0.1573, 0.9113, 0.3168], ["O", "2b", 0, 0.3392, 0.5], ["O", "2b", 0, 0.7504, 0.5], ["O", "4c", 0.0457, 0.0479, 0.5894], ["O", "4c", 0.0498, 0.5354, 0.2453], ["O", "4c", 0.0629, 0.416, 0.9139], ["O", "4c", 0.0642, 0.7543, 0.6813], ["O", "4c", 0.0698, 0.8657, 0.225], ["O", "4c", 0.1184, 0.7156, 0.8587], ["O", "4c", 0.1306, 0.8768, 0.4061], ["O", "4c", 0.14, 0.3174, 0.1591], ["O", "4c", 0.2362, 0.4804, 0.6836], ["O", "4c", 0.2495, 0.0596, 0.0011]]}}, "values": {"volume_Å3_per_atom": 12.9, "density_g_per_cm3": 2.75, "formation_energy_eV_per_atom": -2.337, "band_gap_eV": 4.33, "least_direct_gap_eV": 4.49, "magnetic_order": "none"}, "measured": ["Measured at 153 K: a = 11.625 Å, b = 7.101 Å, c = 13.744 Å and β = 106.87° (Yang et al., Crystal Growth & Design, 2011; COD 4500907). The relaxed volume is 4.5% larger. In the measured cell, the relaxed fractional coordinates put every atom within 0.10 Å of its measured place."], "notes_on_the_results": {"notes": ["Relaxed Rb₅Li₆B₁₁O₂₂: space group C2, 44 atoms in the primitive cell, 12.90 Å³ per atom, 2.75 g/cm³", "Neighbours: Rb1 has 10 O at 2.98 to 3.52 Å and 2 Li at 3.25 Å. Rb2 has 10 O at 2.84 to 3.53 Å and 2 Li at 3.33 and 3.47 Å [1 more O at 3.83 Å]. Rb3 has 10 O at 2.72 to 3.57 Å and 1 Li at 3.12 Å [2 more O at 3.78 to 3.89 Å]. Li1 has 4 O at 1.91 to 2.10 Å [LiO₄, with angles of 70 to 144°]. Li2 has 5 O at 1.96 to 2.22 Å. Li3 has 4 O at 1.87 to 2.05 Å [LiO₄, with angles of 71 to 134°]. B1, B4, B5 and B6 have 3 O at 1.34 to 1.43 Å. B2 and B3 have 4 O at 1.47 to 1.51 Å. O1, O10, O11 and O12 have 1 B at 1.34 to 1.35 Å, 2 Li at 1.87 to 2.06 Å and 2 Rb at 2.96 to 3.24 Å. O2 and O6 have 2 B at 1.47 to 1.49 Å (119 to 120° apart) and 2 Li at 2.02 to 2.10 Å. O3, O4 and O9 have 2 B at 1.39 to 1.50 Å (116 to 123° apart) and 2 Rb (1 at 2.72 to 2.84 and 1 at 3.39 to 3.46 Å). O5 has 2 B at 1.42 and 1.43 Å (121° apart), 1 Li at 2.22 Å and 2 Rb at 3.23 and 3.38 Å. O7 has 2 B at 1.41 and 1.47 Å (114° apart) and 3 Rb (1 at 3.21, 1 at 3.43 and 1 at 3.53 Å). O8 has 2 B at 1.40 and 1.51 Å (124° apart), 2 Li at 2.05 and 2.21 Å and 2 Rb at 3.45 and 3.52 Å. The shortest Li–B distance is 2.41 Å, Li–Li 2.69 Å and Rb–B 3.28 Å.", "Formation energy: −2.337 eV per atom, from bcc Rb (space group Im-3m), bcc Li (space group Im-3m), α-rhombohedral B (space group R-3m) and O₂ molecules.", "Magnetism: no moments survive from a start with parallel spins.", "Band gap (PBE): 4.33 eV, indirect, from a point near k = (0, 0.66, 0) to Γ. The least direct gap is 4.49 eV, at Γ. Here k is in the reciprocal axes of the conventional cell."]}, "run_times": {"this_calculation": ["The learned potential PET-MAD, first guess at the structure, which DFT may not use (44 atoms): 37 s on 4 vCPUs (Intel Xeon).", "VASP, PBE single point, 2 runs (44 atoms): 5.4 min (42 k-points) and 8.2 min (15 k-points, spin-polarised, light settings) on 32 vCPUs (AMD EPYC).", "The learned potential PET-OMat, finite-difference Hessian to precondition DFT's relaxation (44 atoms): 19 s on 4 vCPUs (AMD EPYC).", "VASP, PBE relaxation (44 atoms, 15 k-points, 5 steps): 15 min on 32 vCPUs (AMD EPYC).", "VASP, PBE single point with band energies (44 atoms, 24 k-points, bands at 68 k-points): 13 min on 32 vCPUs (AMD EPYC).", "Together these used 22 vCPU-hours."]}}